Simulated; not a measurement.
{"material": "amorphous SiO₂/largely crystalline HfO₂ with an oxide layer of 75% Be and 25% Ca", "family": "dipole layers between amorphous silica and largely crystalline hafnia", "design": {"dopant": "Be", "codopant": "Ca", "share": 25}, "added_cations_1e14_per_cm2": {"Be": 5.44, "Ca": 1.81}, "method": "Learned potentials made this structure. NEP89 quenched the two films, and PET-MAD relaxed them, and then, with every mass set to 25 u, melted the middle of the stack at 5000 K, held it at 3200 K for 4.5 ps, cooled it to 1400 K in 9 ps and then to 100 K, and relaxed it. r²SCAN at 500 eV (PAW, Γ point, dipole correction) then relaxed it for up to 12 steps, towards 0.12 eV/Å. Atoms tagged 0 stayed where the potentials put them, and those tagged 2 moved as one body. The undoped stacks' and crystalline oxides' values were calculated beforehand in the DFT code, with the same PAW files. A threshold shift is the vacuum step of a blank, which is the same stack with a layer of HfO₂, less this stack's.", "check_against_measurements": "This method missed its check: for six elements, differences between mean shifts were 0.32 V off, where 0.25 was allowed and predicting no change gives 0.44. That supports a large change's direction, and not its size. The other quantities are unchecked. No measured shift was compared for Be. No measured shift was compared for Ca.", "limits": "There is no silicon channel, gate metal or fixed charge, and the layer was put at the interface by hand. The potentials have no explicit long-range electrostatics. PET-MAD's energies favour large dipoles more than r²SCAN's do, so it probably exaggerates differences between layers. The slab's free faces can set its gap. The melt's height is fixed by an assumed volume for each oxide, which the added thickness mostly repeats.", "note": "This is one small glass. Its step scatters from glass to glass by 0.6 to 1.2 V, depending on the layer, so only the mean of many is a prediction. A state's shares are as the DFT code divides it among the atoms, and another division would give other shares.", "zero_of_the_shifts": "The blank only adds HfO₂ to HfO₂, which should shift nothing, yet its vacuum step lies 0.26 ± 0.05 V from that of the stack with no layer, for an unknown cause. So the zero of these shifts is unsure by about that much, and those from the blank were mostly more negative than the measured ones. This layer's mean shift is negative from the blank and positive from the stack with no layer, so the calculation doesn't show which way it moves a threshold.", "threshold_shift_of_all_cells_V": {"mean": -0.222, "standard_error": 0.069, "cells": 128, "mean_from_the_stack_with_no_layer": 0.042}, "r2SCAN": {"vacuum_step_hafnia_less_silica_eV": -0.162, "slab_gap_eV": 4.212, "highest_filled_state_shares": {"Si": 0.0, "O": 0.96, "Hf": 0.04, "Ca": 0.0, "Be": 0.0}, "lowest_empty_state_shares": {"Si": 0.04, "O": 0.47, "Hf": 0.45, "Ca": 0.02, "Be": 0.02}, "threshold_shift_V": -1.679, "largest_force_left_eV_per_angstrom": 0.06, "dopants": {"Be": {"effective_coordination_number": 3.25, "oxygen_bond_angstrom": 1.581, "share_of_its_oxygens_on_Si": 0.88, "share_of_its_oxygens_on_Hf": 0.24}, "Ca": {"effective_coordination_number": 4.99, "oxygen_bond_angstrom": 2.373, "share_of_its_oxygens_on_Si": 0.88, "share_of_its_oxygens_on_Hf": 0.25}}, "Si_O_Si_bridges": 36, "oxygens_on_one_Si": 24, "O_O_bonds": 0}, "structure_from_the_learned_potentials": {"cell_angstrom": [10.5, 10.5, 28.0], "elements": "Si O O O O Si Si O O O Si O Si O O Si Si O Si Si O O O O O O O Si O O Si O O O O O O O Si O Si Si O O Si O Si O O O O Si O O O O Si O O O Si O O Si O O Si O O Si Si Si O O O O Hf O O Hf Hf O O O O O Hf O O O O O Hf O O O Hf O O O O O O Hf O O Hf Hf Hf O O O O O Hf O O Hf Hf Hf O O Hf O O Hf O O O O Hf Hf O O Hf O Hf O Hf Hf O Hf Hf O O O O Ca Be O Be Be O Be O Be O Ca Be O", "tags": "1111101001001000110101010100110100111100100110101001001000011110010110111121112112111211121211222122111121221212211111122222212121221122221222221111111111111111", "positions_angstrom": [[9.666, 2.594, 12.013], [6.072, 6.41, 11.195], [2.258, 6.538, 16.605], [10.496, 9.654, 15.103], [4.38, 5.502, 15.36], [1.683, 9.349, 5.91], [9.183, 6.801, 9.605], [3.358, 4.165, 8.505], [4.925, 0.256, 5.667], [8.3, 7.918, 10.427], [9.61, 0.079, 6.094], [5.833, 0.377, 8.134], [1.191, 0.372, 11.447], [0.012, 7.313, 8.786], [5.95, 8.423, 5.338], [5.747, 9.278, 8.404], [7.859, 1.746, 9.89], [2.332, 1.349, 12.039], [7.364, 8.308, 6.182], [4.904, 1.709, 10.883], [2.105, 6.207, 7.753], [1.288, 6.186, 12.204], [8.967, 1.576, 5.916], [10.33, 1.097, 12.024], [4.511, 8.769, 7.459], [5.965, 8.959, 9.964], [7.072, 8.589, 7.765], [4.584, 9.181, 5.864], [8.055, 0.199, 10.171], [3.997, 8.053, 11.927], [1.116, 0.447, 8.215], [3.739, 2.023, 9.81], [8.209, 4.13, 6.606], [3.106, 8.949, 5.187], [6.084, 10.332, 14.309], [4.176, 5.193, 12.312], [6.354, 2.226, 10.39], [4.69, 0.149, 11.347], [8.014, 2.541, 6.838], [8.266, 6.064, 8.506], [6.534, 8.848, 13.971], [0.682, 6.831, 7.381], [0.907, 7.991, 6.303], [1.554, 9.369, 12.01], [4.461, 6.443, 11.382], [1.533, 2.036, 8.2], [9.809, 0.406, 15.824], [8.243, 2.182, 8.41], [1.445, 4.927, 9.963], [2.145, 10.183, 7.222], [6.48, 2.259, 6.43], [2.767, 8.774, 12.92], [10.131, 0.107, 7.651], [10.202, 5.732, 6.725], [9.188, 1.506, 14.904], [7.892, 6.78, 6.013], [8.597, 5.654, 6.957], [3.987, 2.076, 7.24], [8.492, 9.428, 5.774], [9.565, 5.748, 10.768], [0.509, 5.214, 11.253], [3.698, 6.399, 9.927], [8.899, 2.728, 10.618], [5.31, 1.259, 6.871], [0.48, 10.253, 5.216], [0.37, 3.732, 11.983], [3.064, 2.584, 8.438], [1.142, 0.12, 9.817], [3.507, 10.09, 13.601], [2.675, 5.5, 9.073], [2.798, 5.225, 15.771], [5.7, 6.403, 15.153], [0.276, 0.987, 16.988], [4.761, 1.49, 16.335], [1.982, 9.249, 21.0], [9.353, 7.556, 16.802], [7.669, 8.601, 17.078], [6.819, 7.787, 18.724], [8.981, 9.249, 20.998], [5.397, 9.268, 18.84], [2.217, 6.838, 18.702], [3.732, 8.923, 22.812], [4.164, 7.536, 18.57], [5.471, 4.314, 17.466], [0.182, 10.448, 19.24], [1.978, 1.276, 20.798], [1.945, 3.552, 18.616], [6.633, 8.699, 12.331], [6.856, 3.024, 14.959], [5.481, 3.997, 20.998], [6.922, 5.793, 14.243], [8.982, 4.001, 21.002], [5.64, 5.993, 18.519], [2.599, 9.729, 16.289], [3.731, 1.23, 22.752], [0.23, 6.482, 22.763], [3.733, 10.362, 21.282], [0.032, 6.716, 14.608], [7.232, 6.481, 22.758], [1.982, 4.001, 20.997], [1.247, 8.404, 17.968], [2.63, 1.836, 18.237], [3.643, 10.12, 19.156], [6.247, 2.728, 16.768], [0.234, 3.671, 22.811], [7.232, 10.383, 19.089], [5.481, 7.776, 22.388], [0.23, 10.364, 21.283], [8.755, 6.333, 15.312], [7.23, 3.671, 22.813], [0.543, 5.329, 18.951], [0.23, 8.924, 22.811], [8.979, 1.277, 20.801], [7.942, 2.633, 17.942], [4.448, 10.284, 15.546], [3.466, 5.092, 19.137], [8.6, 10.397, 16.894], [9.14, 1.084, 18.625], [9.119, 4.392, 18.387], [8.981, 7.777, 22.389], [8.982, 6.528, 20.804], [3.733, 6.481, 22.76], [5.481, 2.525, 22.388], [5.479, 1.276, 20.802], [0.231, 1.231, 22.755], [1.88, 0.049, 18.094], [7.23, 8.922, 22.813], [10.41, 2.856, 18.799], [5.479, 6.524, 20.805], [5.279, 7.857, 14.489], [8.981, 2.526, 22.387], [1.98, 7.778, 22.392], [8.542, 3.088, 13.052], [7.388, 5.143, 19.169], [0.232, 5.116, 21.289], [5.482, 9.247, 20.996], [3.732, 5.114, 21.287], [7.232, 1.23, 22.759], [1.03, 8.175, 15.89], [7.232, 5.113, 21.286], [1.98, 6.528, 20.807], [1.982, 2.526, 22.384], [7.233, 10.364, 21.285], [3.731, 3.672, 22.812], [2.454, 4.024, 16.767], [2.034, 5.028, 14.383], [5.71, 9.4, 16.861], [6.29, 4.038, 12.849], [7.049, 7.508, 11.37], [6.482, 6.677, 16.577], [3.709, 0.797, 12.55], [7.63, 9.311, 10.144], [2.228, 7.8, 14.088], [5.257, 9.209, 11.407], [9.027, 4.798, 16.49], [8.2, 2.495, 14.424], [7.788, 8.336, 14.881], [2.652, 3.641, 12.7], [1.361, 6.344, 13.731], [4.609, 2.326, 12.377]]}, "structure_after_r2SCAN": {"cell_angstrom": [10.5, 10.5, 28.0], "elements": "Si O O O O Si Si O O O Si O Si O O Si Si O Si Si O O O O O O O Si O O Si O O O O O O O Si O Si Si O O Si O Si O O O O Si O O O O Si O O O Si O O Si O O Si O O Si Si Si O O O O Hf O O Hf Hf O O O O O Hf O O O O O Hf O O O Hf O O O O O O Hf O O Hf Hf Hf O O O O O Hf O O Hf Hf Hf O O Hf O O Hf O O O O Hf Hf O O Hf O Hf O Hf Hf O Hf Hf O O O O Ca Be O Be Be O Be O Be O Ca Be O", "tags": "1111101001001000110101010100110100111100100110101001001000011110010110111121112112111211121211222122111121221212211111122222212121221122221222221111111111111111", "positions_angstrom": [[9.698, 2.476, 12.007], [6.092, 6.372, 11.158], [2.391, 6.387, 16.666], [10.649, 9.524, 15.157], [4.505, 5.368, 15.395], [1.683, 9.349, 5.91], [9.197, 6.772, 9.614], [3.358, 4.165, 8.505], [4.925, 0.256, 5.667], [8.311, 7.877, 10.438], [9.61, 0.079, 6.094], [5.833, 0.377, 8.134], [1.238, 0.281, 11.449], [0.012, 7.313, 8.786], [5.95, 8.423, 5.338], [5.747, 9.278, 8.404], [7.859, 1.684, 9.875], [2.364, 1.258, 12.062], [7.364, 8.308, 6.182], [4.899, 1.647, 10.895], [2.105, 6.207, 7.753], [1.312, 6.028, 12.262], [8.967, 1.576, 5.916], [10.358, 0.982, 12.002], [4.511, 8.769, 7.459], [5.962, 8.939, 9.961], [7.072, 8.589, 7.765], [4.584, 9.181, 5.864], [8.079, 0.132, 10.105], [4.045, 7.977, 11.964], [1.116, 0.447, 8.215], [3.741, 2.013, 9.818], [8.209, 4.13, 6.606], [3.106, 8.949, 5.187], [6.169, 10.219, 14.339], [4.221, 5.104, 12.301], [6.355, 2.135, 10.389], [4.69, 0.083, 11.355], [8.014, 2.541, 6.838], [8.266, 6.064, 8.506], [6.635, 8.738, 14.006], [0.682, 6.831, 7.381], [0.907, 7.991, 6.303], [1.621, 9.281, 12.014], [4.493, 6.37, 11.392], [1.533, 2.036, 8.2], [9.985, 0.296, 15.867], [8.243, 2.182, 8.41], [1.431, 4.92, 9.935], [2.145, 10.183, 7.222], [6.48, 2.259, 6.43], [2.817, 8.688, 12.959], [10.131, 0.107, 7.651], [10.202, 5.732, 6.725], [9.422, 1.432, 14.945], [7.892, 6.78, 6.013], [8.597, 5.654, 6.957], [3.987, 2.076, 7.24], [8.492, 9.428, 5.774], [9.585, 5.712, 10.773], [0.518, 5.131, 11.252], [3.694, 6.377, 9.949], [8.898, 2.636, 10.636], [5.31, 1.259, 6.871], [0.48, 10.253, 5.216], [0.388, 3.625, 11.929], [3.064, 2.584, 8.438], [1.187, 0.072, 9.806], [3.562, 9.998, 13.642], [2.675, 5.5, 9.073], [2.922, 5.079, 15.821], [5.82, 6.285, 15.2], [0.453, 0.832, 17.052], [4.888, 1.35, 16.371], [2.136, 9.046, 21.067], [9.477, 7.476, 16.84], [7.805, 8.529, 17.167], [6.95, 7.609, 18.769], [9.135, 9.046, 21.065], [5.523, 9.078, 18.908], [2.359, 6.678, 18.781], [3.887, 8.72, 22.879], [4.302, 7.36, 18.649], [5.632, 4.164, 17.485], [0.329, 10.269, 19.301], [2.132, 1.074, 20.865], [2.093, 3.392, 18.663], [6.685, 8.617, 12.352], [7.022, 2.862, 15.057], [5.636, 3.795, 21.065], [7.032, 5.663, 14.282], [9.136, 3.798, 21.069], [5.794, 5.826, 18.576], [2.731, 9.571, 16.363], [3.885, 1.027, 22.82], [0.385, 6.279, 22.83], [3.887, 10.159, 21.349], [0.126, 6.559, 14.683], [7.386, 6.278, 22.825], [2.137, 3.798, 21.064], [1.384, 8.233, 18.044], [2.795, 1.679, 18.333], [3.782, 9.942, 19.225], [6.398, 2.56, 16.855], [0.388, 3.468, 22.878], [7.413, 10.152, 19.108], [5.635, 7.574, 22.455], [0.385, 10.161, 21.35], [8.847, 6.214, 15.4], [7.384, 3.468, 22.88], [0.682, 5.156, 19.023], [0.385, 8.722, 22.878], [9.133, 1.074, 20.868], [8.081, 2.48, 18.045], [4.561, 10.142, 15.609], [3.612, 4.914, 19.191], [8.743, 10.316, 16.906], [9.311, 0.929, 18.684], [9.258, 4.231, 18.487], [9.135, 7.574, 22.456], [9.137, 6.326, 20.871], [3.887, 6.278, 22.827], [5.635, 2.323, 22.455], [5.633, 1.073, 20.869], [0.385, 1.028, 22.822], [2.031, -0.107, 18.175], [7.384, 8.719, 22.88], [10.558, 2.684, 18.852], [5.633, 6.321, 20.872], [5.388, 7.735, 14.532], [9.136, 2.323, 22.454], [2.135, 7.575, 22.459], [8.604, 2.944, 13.086], [7.515, 4.962, 19.241], [0.386, 4.913, 21.356], [5.637, 9.045, 21.063], [3.887, 4.912, 21.354], [7.386, 1.027, 22.826], [1.129, 8.025, 15.973], [7.386, 4.91, 21.353], [2.134, 6.326, 20.874], [2.136, 2.323, 22.451], [7.387, 10.161, 21.352], [3.886, 3.469, 22.879], [2.59, 3.862, 16.803], [2.148, 4.918, 14.431], [5.825, 9.266, 16.922], [6.334, 3.859, 13.007], [7.09, 7.427, 11.4], [6.614, 6.549, 16.615], [3.738, 0.703, 12.586], [7.615, 9.257, 10.166], [2.289, 7.684, 14.102], [5.276, 9.139, 11.43], [9.136, 4.708, 16.606], [8.363, 2.363, 14.488], [7.888, 8.232, 14.919], [2.673, 3.569, 12.705], [1.436, 6.219, 13.79], [4.635, 2.241, 12.407]]}, "run_times": ["melt and quench of 2 cells with the learned potential PET-MAD, 64 runs (160 atoms): 3,147 to 11,234 s each on 4 vCPUs (AMD EPYC, Intel Xeon).", "r²SCAN relaxation, 128 runs (160 atoms): 100 to 1,109 s each on 16 vCPUs (AMD EPYC, Intel Xeon).", "HSE06 single point, 4 runs (160 atoms): 388 to 697 s each on 16 vCPUs (AMD EPYC, Intel Xeon)."]}